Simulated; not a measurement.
{"formula": "La2AuGe", "space_group": "Fm-3m", "property": "relaxed structure and formation energy", "method": {"name": "r²SCAN", "program": "dft", "known_error": "On alloys and other crystals with few anions or none in our tests, it missed measured formation enthalpies by 0.05 eV per atom and volumes by 1.5% on average. Its competing phases and elements may have used any of our builds. Put on one zero, their energies agreed within 0.13 meV per atom in nine of ten, but about one magnetic run in fifty ended in another state."}, "notes": ["A learned potential took the relaxation's first steps, and DFT finished it. No distortion of lower symmetry was looked for, except any that an order of spins or orbitals brings, so the crystal may be unstable against one.", "The values with spin–orbit coupling rest on a further run, with no atom moved and the spins started along c. All the others leave it out.", "The hull is built from a list of measured and predicted phases of these elements, in the same method. Most of those were relaxed by a learned potential and then loosely by DFT, which in a few left the potential's cell as it was.", "In our tests the cohesive energies of 22 transition metals missed by 0.4 eV per atom on average, and a compound carries its elements' errors in proportion.", "The states at the Fermi level are averaged over about 0.1 eV.", "The formation energy is relative to double hcp La, fcc Au and diamond Ge.", "r²SCAN can give a metal moments that are too large, or that the real one lacks, and can choose the wrong order."], "caution": "Some of these results are doubtful; see the notes after them.", "values": {"formation_energy_eV_per_atom": -0.837, "energy_above_hull_meV_per_atom": 110, "cohesive_energy_eV_per_atom": 4.63, "band_gap_eV": 0.0, "states_at_fermi_level_per_eV_per_atom": 0.53, "unenhanced_sommerfeld_coefficient_mJ_per_K2_per_mol_of_atoms": 1.25, "density_g_per_cm3": 8.46, "volume_Å3_per_atom": 26.86, "magnetic_order": "ferromagnetic", "kind_of_order_is_decided_in_this_method": true, "net_moment_μB_per_formula_unit": 0.88, "formation_energy_with_spin_orbit_eV_per_atom": -0.833, "band_gap_with_spin_orbit_eV": 0.0, "states_at_fermi_level_with_spin_orbit_per_eV_per_atom": 0.63, "dimensions_of_bonding": 3, "is_polar": false, "nearest_neighbours_Å": {"La–Au": 3.27, "La–Ge": 3.27}, "neighbours": {"La": "4 Ge at 3.27 Å, 4 Au at 3.27 Å and 6 La at 3.77 Å", "Au": "8 La at 3.27 Å [cube]", "Ge": "8 La at 3.27 Å [cube]"}, "shortest_distances_of_other_pairs_Å": {"Au–Ge": 3.77}, "lowest_mixture_of_other_formulas": [{"formula": "La4Ge3", "space_group": "I-43d", "share_of_atoms": 0.438, "formation_energy_eV_per_atom": -0.974, "structure_is_by_analogy": true}, {"formula": "LaAu", "space_group": "Cmcm", "share_of_atoms": 0.375, "formation_energy_eV_per_atom": -0.9, "structure_is_from": "the Materials Project"}, {"formula": "LaAuGe", "space_group": "P6_3mc", "share_of_atoms": 0.188, "formation_energy_eV_per_atom": -0.977, "structure_is_from": "the Materials Project"}], "energy_above_that_mixture_meV_per_atom": 110}, "structure": {"cell": {"a": 7.546}, "sites": [["La", "8c", 0.25, 0.25, 0.25], ["Au", "4a", 0, 0, 0], ["Ge", "4b", 0.5, 0.5, 0.5]], "relaxed_in": "r²SCAN", "before_relaxation": {"source": "a calculated one from the Alexandria database", "space_group": "Fm-3m", "cell": {"a": 7.56}, "sites": [["La", "8c", 0.25, 0.25, 0.25], ["Au", "4a", 0, 0, 0], ["Ge", "4b", 0.5, 0.5, 0.5]]}}, "notes_on_the_results": {"notes": ["Another structure of this formula, one from Alexandria in space group P2_1/m, lies 60 meV per atom below the crystal. That structure has a formation energy of −0.897 eV per atom and 28.0 Å³ per atom, and is listed with 8 atoms in its primitive cell. On its own mesh of k-points, that structure's gap is zero in r²SCAN.", "The relaxed crystal is itself among the listed phases, one built by analogy with a form of Pm₂AuGe."]}, "run_times": {"relaxation_and_ground_state": ["The learned potential PET-MAD, first guess at the structure, which DFT may not use (4 atoms): 15 s on 4 vCPUs (AMD EPYC).", "r²SCAN single point, 9 runs: from 7 s (4 atoms, 432 k-points, light settings) to 54 s (8 atoms, 256 k-points, spin-polarised, light settings) on 4 vCPUs (Intel Xeon), summing to 3.9 min.", "r²SCAN relaxation, 2 runs (4 atoms): 14 s (7×7×7 k-mesh, spin-polarised, 4 steps) and 24 s (2,000 k-points, 3 steps) on 4 vCPUs (Intel Xeon).", "r²SCAN relaxation (4 atoms, 2,000 k-points, spin-polarised, 4 steps): 14 s on 16 vCPUs (Intel Xeon).", "r²SCAN single point with band energies, 2 runs (4 atoms, 2,000 k-points, spin-polarised): 32 s (bands at 15 k-points) and 43 s (bands at 72 k-points) on 4 vCPUs (Intel Xeon).", "r²SCAN single point with density of states (4 atoms, 11×11×11 k-mesh, spin-polarised): 28 s on 4 vCPUs (Intel Xeon).", "r²SCAN+SOC single point with density of states (4 atoms, 11×11×11 k-mesh): 32 s on 16 vCPUs (Intel Xeon).", "Together these used 38 vCPU-minutes."]}}